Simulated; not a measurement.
{"formula": "Rb3LaU2Te6", "space_group": "C2/m", "property": "altermagnetism and spin splitting", "method": {"name": "r²SCAN+rVV10", "program": "dft", "known_error": "Its classing of a given order agreed with a second analysis for all 137 antiferromagnets in our tests, so it is as sure as the calculated order and structure."}, "notes": ["These values belong to the calculated collinear order, which may well not be the real one, and another order would have others.", "The values leave out spin–orbit coupling.", "The remaining notes are on the crystal's structure and ground state.", "A partly filled 5f shell has several states in r²SCAN, and a calculation can end in one that is up to 0.1 eV per atom above the lowest, with another gap and another ranking of the magnetic orders.", "The moments on uranium are the spins alone, without the orbital moment, which opposes the spin and is usually as large or larger. The real moments on uranium, and their order, may be quite different, or they may vanish.", "With moments on an open 5f shell, the gap in r²SCAN+rVV10 was typically one to two thirds of HSE06's in our tests, both without spin–orbit coupling, which may narrow them.", "With spin–orbit coupling a gap in r²SCAN+rVV10 is usually too narrow, so it needn't be nearer the real one than the gap without.", "r²SCAN+rVV10 can choose the wrong magnetic order, or give one to a crystal that really has none."], "caution": "The crystal's structure or ground state is in some doubt; see the notes after the results.", "structure": {"cell": {"a": 8.054, "b": 13.946, "c": 8.85, "beta": 107.67}, "sites": [["Rb", "2a", 0, 0, 0], ["Rb", "4g", 0, 0.3348, 0], ["La", "2d", 0, 0.5, 0.5], ["U", "4h", 0, 0.1668, 0.5], ["Te", "4i", 0.2317, 0, 0.708], ["Te", "8j", 0.2384, 0.3312, 0.7086]], "relaxed_in": "r²SCAN+rVV10", "starting_structure": "a calculated one from the Alexandria database"}, "values": {"is_altermagnet": false, "largest_spin_moment_within_a_sphere_μB": 2.8}, "ground_state": {"method": "r²SCAN+rVV10", "program": "dft", "energy_above_hull_meV_per_atom": 0, "magnetic_order": "antiferromagnetic"}, "notes_on_the_results": {"notes": ["In the calculated order, spins are opposed in 1/3 of the U–U pairs at 4.65 Å. The real crystal's pattern can be another.", "It isn't an altermagnet, since a translation takes one spin's atoms to the other's, which makes the two spins' bands the same at every k-point. None of the orders that were searched is one.", "The remaining notes are on the crystal's structure and ground state.", "The ground state's band edges weren't searched for again with spin–orbit coupling, so its gap with that may be too wide."]}}